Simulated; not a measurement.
{"formula": "Sr2TmTaO6", "space_group": "P2_1/c", "property": "surface energy and band edges", "of": {"face": "(0 1 0)", "termination": "O, with O at 0.14 Å and SrO at 1.17 Å beneath it as cut"}, "method": {"name": "r²SCAN on a slab, with HSE06 for the band edges that are marked so", "program": "our DFT code", "known_error": "In our tests on ten faces, ionisation energies were on average 0.4 eV off in HSE06 and 0.8 in r²SCAN, and up to 1.1 and 1.7 too low (MgO), and seven faces' affinities 0.3 and 0.4 eV off on average, and up to 0.9 and 1.2; the surface energy is untested."}, "notes": ["The band edges are the crystal's own, and leave out the face's states in the gap.", "The cut breaks 12.7 Sr–O (2.66 to 2.79 Å), 4.2 Ta–O (2.00 Å) and 4.2 Tm–O (2.20 Å) bonds per nm², besides 4.2 Sr–O (3.25 Å) contacts, for the two new faces together.", "The band edges leave out the 4f levels of Tm, which may really lie in the gap and set the ionisation energy or the affinity.", "The slab is bare and stoichiometric. A learned potential (PET-OMat) chose its cut and starting positions, from which r²SCAN relaxed it, with its middle held. A reconstruction may have been missed.", "The values leave out spin–orbit coupling.", "The remaining notes are on the crystal's structure and ground state.", "Tm is calculated as trivalent, with its 4f electrons held in the core, so their moment and levels are left out. Its PAW file is pslibrary's, regenerated with an added f projector that was set by agreement with VASP.", "Tm's empty 4f level may really lie below the conduction band, and narrow the gap.", "The gap in r²SCAN is usually too narrow, unless a real 4f level lies inside it.", "The ground state's values with spin–orbit coupling are our DFT code's without it, plus the changes that VASP finds in r²SCAN, since our DFT code can't add it with our PAW files that hold 4f electrons in the core."], "caution": "Some of these results are doubtful; see the notes after them.", "structure": {"cell": {"a": 5.78, "b": 5.832, "c": 10.015, "beta": 125.1}, "sites": [["Sr", "4e", 0.2569, 0.0323, 0.7498], ["Tm", "2a", 0, 0, 0], ["Ta", "2d", 0.5, 0, 0.5], ["O", "4e", 0.188, 0.0195, 0.263], ["O", "4e", 0.2655, 0.7021, 0.0384], ["O", "4e", 0.3409, 0.2262, 0.0409]], "relaxed_in": "r²SCAN", "starting_structure": "a measured one from the Crystallography Open Database", "slab": {"atoms": 60, "thickness_A": 17.5, "surface_cell": {"a": 5.78, "b": 8.19, "gamma": 90.1}}}, "values": {"surface_energy_J_per_m2": 1.37, "ionisation_energy_eV": 6.54, "electron_affinity_eV": 2.08, "ionisation_energy_hse06_eV": 7.26, "electron_affinity_hse06_eV": 1.75, "gap_at_face_eV": 3.75, "filled_surface_states_above_valence_top_eV": 0.71, "tensile_surface_stress_averaged_over_directions_N_per_m": 1.0, "outer_atoms_move_out_from_slab_middle_A": {"O": -0.36}}, "ground_state": {"method": "r²SCAN", "program": "our DFT code", "energy_above_hull_meV_per_atom": 0, "magnetic_order_without_4f_moments": "none"}, "notes_on_the_results": {"notes": ["The surface stress isn't converged with thickness: a thinner slab gives 0.7 N/m.", "The remaining notes are on the crystal's structure and ground state.", "Learned potentials relaxed some other structures of this formula and put them higher, and DFT didn't calculate them, so one may still be lower."]}, "run_times": {"this_property": ["The learned potential PET-OMat, first guess at the structure, which DFT may not use (20 atoms): 11 s on 4 vCPUs (AMD EPYC).", "The learned potential PET-OMat, screening and relaxations of candidate slabs, 3 runs (at most 128 atoms): from 96 s (1 face) to 9.6 min (14 faces) on 16 vCPUs (AMD EPYC), summing to 13 min.", "Our DFT code, r²SCAN single point, 8 runs (cell with vacuum): from 17 s (40 atoms, 9 k-points) to 61 s (60 atoms, 12 k-points) on 16 vCPUs (Intel Xeon), summing to 5.2 min.", "Our DFT code, r²SCAN single point, 5 runs: from 20 s (20 atoms, 60 k-points) to 55 s (40 atoms, 6 k-points, cell with vacuum) on 4 vCPUs (Intel Xeon), summing to 2.9 min.", "Our DFT code, r²SCAN relaxation in a fixed cell, 6 runs (cell with vacuum): from 39 s (40 atoms, 9 k-points, 7 steps) to 61 s (60 atoms, 6 k-points, 8 steps) on 16 vCPUs (Intel Xeon), summing to 4.8 min.", "Our DFT code, r²SCAN single point with band energies, 3 runs (60 atoms, cell with vacuum): from 1.9 min (16 k-points, bands at 38 k-points) to 2.2 min (12 k-points, bands at 29 k-points) on 16 vCPUs (Intel Xeon), summing to 6.0 min.", "Our DFT code, r²SCAN single point with band energies, 2 runs (20 atoms, 24 k-points, bands at 1 k-point): 10 to 15 s each on 4 vCPUs (Intel Xeon).", "Our DFT code, HSE06 single point with band energies (20 atoms, 24 k-points, bands at 3 k-points): 96 s on 16 vCPUs (Intel Xeon).", "Our DFT code, HSE06 single point, 3 runs (40 atoms, cell with vacuum): from 5.2 min to 11 min (both of those: 6 k-points) on 16 vCPUs, summing to 26 min.", "Together these used 15 vCPU-hours.", "These runs were for 3 cuts of its faces together."]}}